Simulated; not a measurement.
{"formula": "Y6Ru2In", "space_group": "Immm", "property": "surface energy and work function", "of": {"face": "(1 0 0)", "termination": "Y, with Y at 0.28 Å and Y2Ru2In at 2.02 Å beneath it as cut"}, "method": {"name": "r²SCAN on a slab", "program": "dft", "known_error": "In our r²SCAN tests, work functions were 0.2 eV too low on average and up to 0.7 (37 faces of 16 crystals), and five elements' mean surface energies within 21% of measurement; compounds' are untested."}, "notes": ["The surface stress is rough: in our test on one face of a metal, it went from 0.8 to 1.9 N/m with the mesh and the thickness.", "The cut breaks 23.9 Y–Y (3.66 to 3.67 Å), 8.0 Y–In (3.22 to 3.46 Å) and 4.0 Y–Ru (3.02 Å) bonds per nm², for the two new faces together.", "The slab is bare and stoichiometric. A learned potential (PET-OMat) chose its cut and starting positions, from which r²SCAN relaxed it. A reconstruction may have been missed, and no other thickness was tried."], "values": {"surface_energy_J_per_m2": 0.98, "work_function_eV": 2.71, "tensile_surface_stress_averaged_over_directions_N_per_m": 0.3, "outer_atoms_move_out_from_slab_middle_A": {"Y": -0.33}}, "structure": {"cell": {"a": 9.413, "b": 9.631, "c": 10.406}, "sites": [["Y", "8l", 0, 0.2964, 0.2395], ["Y", "8m", 0.185, 0, 0.1717], ["Y", "8n", 0.2855, 0.3168, 0], ["Ru", "4g", 0, 0.1743, 0], ["Ru", "4i", 0, 0, 0.3768], ["In", "2b", 0, 0.5, 0.5], ["In", "2d", 0.5, 0, 0.5]], "relaxed_in": "r²SCAN", "starting_structure": "a calculated one from the Alexandria database", "slab": {"atoms": 54, "thickness_A": 14.1, "surface_cell": {"a": 9.63, "b": 10.41, "gamma": 90.0}}}, "ground_state": {"method": "r²SCAN", "program": "dft", "energy_above_hull_meV_per_atom": 4, "magnetic_order": "none"}, "run_times": {"this_property": ["The learned potential PET-OMat, first guess at the structure, which DFT may not use (18 atoms): 7 s on 4 vCPUs (AMD EPYC).", "The learned potential PET-OMat, screening and relaxations of candidate slabs, 3 runs (at most 112 atoms): from 2.1 min (1 face) to 4.5 min (12 faces) on 16 vCPUs, summing to 8.9 min.", "r²SCAN relaxation in a fixed cell, 5 runs (cell with vacuum): from 53 s (36 atoms, 25 k-points, 5 steps) to 6.5 min (72 atoms, 15 k-points, 6 steps) on 16 vCPUs, summing to 13 min.", "r²SCAN single point, 10 runs: from 40 s (18 atoms, 490 k-points) to 2.6 min (72 atoms, 28 k-points, cell with vacuum) on 16 vCPUs, summing to 13 min.", "Together these used 9.5 vCPU-hours.", "These runs were for 5 cuts of its faces together."]}}